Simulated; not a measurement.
{"formula": "Sc2Cr2C3", "space_group": "C2/m", "property": "relaxed structure and formation energy", "method": {"name": "r²SCAN", "program": "dft", "known_error": "On magnetic metals in our tests, it missed measured formation enthalpies by 0.08 eV per atom and volumes by 2% on average. Its competing phases and elements may have used any of our builds. Put on one zero, their energies agreed within 0.13 meV per atom in nine of ten, but about one magnetic run in fifty ended in another state."}, "notes": ["A learned potential took the relaxation's first steps, and DFT finished it. No distortion of lower symmetry was looked for, except any that an order of spins or orbitals brings, so the crystal may be unstable against one.", "The hull is built from a list of measured and predicted phases of these elements, in the same method. Most of those were relaxed by a learned potential and then loosely by DFT, which in a few left the potential's cell as it was.", "In our tests the cohesive energies of 22 transition metals missed by 0.4 eV per atom on average, and a compound carries its elements' errors in proportion.", "The states at the Fermi level are averaged over about 0.1 eV.", "A label such as C1 counts that element's sites, in the structure's order.", "The formation energy is relative to hcp Sc (ferromagnetic in r²SCAN, unlike the real metal; the moments lower that metal by about 40 meV per Sc atom), antiferromagnetic bcc Cr and graphite.", "r²SCAN puts the magnetic metals Cr, Fe and Co too low in energy beside many of their compounds, so one that has been made can seem unstable, most of all where that element is among its competing phases. In our tests, the formation energies of CoSb, Co₂P, Zr₂Co, HfCo₂, FeGe, FeSi and Cr₃Si lay about 0.1 to 0.2 eV per atom above measured ones, but those of Pt's alloys with Cr or Fe (CrPt₃, FePt, FePt₃ and Fe₃Pt) lay about as far below."], "caution": "Some of these results are doubtful; see the notes after them.", "structure": {"cell": {"a": 10.368, "b": 3.165, "c": 5.273, "beta": 108.33}, "sites": [["Sc", "4i", 0.386, 0, 0.6867], ["Cr", "4i", 0.1508, 0, 0.8767], ["C", "2a", 0, 0, 0], ["C", "4i", 0.2773, 0, 0.2453]], "relaxed_in": "r²SCAN", "before_relaxation": {"source": "a calculated one, made by putting other elements into a structure from the Materials Project or the Crystallography Open Database and relaxing it with the learned potential PET-OMat", "space_group": "C2/m", "cell": {"a": 10.43, "b": 3.165, "c": 5.279, "beta": 108.37}, "sites": [["Sc", "4i", 0.3844, 0, 0.6843], ["Cr", "4i", 0.1505, 0, 0.8744], ["C", "2a", 0, 0, 0], ["C", "4i", 0.2758, 0, 0.2438]]}}, "values": {"formation_energy_eV_per_atom": -0.413, "energy_above_hull_meV_per_atom": 29, "cohesive_energy_eV_per_atom": 5.82, "band_gap_eV": 0.0, "states_at_fermi_level_per_eV_per_atom": 0.38, "unenhanced_sommerfeld_coefficient_mJ_per_K2_per_mol_of_atoms": 0.89, "density_g_per_cm3": 4.65, "volume_Å3_per_atom": 11.73, "magnetic_order": "antiferromagnetic", "kind_of_order_is_decided_in_this_method": false, "net_moment_μB_per_formula_unit": 0.0, "dimensions_of_bonding": 3, "is_polar": false, "nearest_neighbours_Å": {"Cr–C": 1.87, "Sc–C": 2.24}, "neighbours": {"Sc": "5 C (1 at 2.24, 2 at 2.32 and 2 at 2.42 Å), 7 Cr at 2.91 to 3.28 Å and 6 Sc at 3.17 to 3.52 Å", "Cr": "4 C (1 at 1.87, 2 at 1.94 and 1 at 1.97 Å), 2 Cr at 2.60 Å and 7 Sc at 2.91 to 3.28 Å [2 more Cr at 3.17 Å]", "C1": "2 Cr at 1.87 Å (180° apart) and 4 Sc at 2.32 Å", "C2": "3 Cr (2 at 1.94 and 1 at 1.97 Å) and 3 Sc (1 at 2.24 and 2 at 2.42 Å)"}, "lowest_mixture_of_other_formulas": [{"formula": "Sc3CrC4", "space_group": "Immm", "share_of_atoms": 0.571, "formation_energy_eV_per_atom": -0.552, "structure_is_from": "Alexandria"}, {"formula": "ScCrC2", "space_group": "P6_3/mmc", "share_of_atoms": 0.286, "formation_energy_eV_per_atom": -0.386, "structure_is_from": "the Materials Project"}, {"formula": "Cr", "share_of_atoms": 0.143}], "energy_above_that_mixture_meV_per_atom": 12}, "notes_on_the_results": {"notes": ["Through its 5 C, Sc shares edges with 5 Sc and 3 Cr, and corners with 2 Sc (Sc–C–Sc 180°) and 7 Cr. Through its 4 C, Cr shares edges with 3 Sc and 2 Cr, and corners with 7 Sc and 3 Cr (Cr–C–Cr 109 to 180°).", "The crystal lies 29 meV per atom above another structure of this formula, one built by analogy with a form of Sc₂V₂C₃, in space group C2/m too but with its atoms arranged differently. That structure has a formation energy of −0.442 eV per atom and 11.7 Å³ per atom, and is listed with 7 atoms in its primitive cell. On its own mesh of k-points, that structure's gap is zero in r²SCAN.", "The relaxed crystal is itself among the listed phases, one built by analogy with a form of Lu₂Cr₂C₃.", "The magnetic order is undecided, since the lowest states are too close to rank with confidence. DFT often gives a metal weak moments that the real one lacks, so this one's may not be real."]}, "run_times": {"relaxation_and_ground_state": ["r²SCAN single point, 2 runs (7 atoms): 8 s (120 k-points, spin-polarised) and 13 s (600 k-points, light settings) on 4 vCPUs (AMD EPYC).", "r²SCAN single point, 27 runs: from 7 s (7 atoms, 1,120 k-points) to 43 s (14 atoms, 320 k-points, spin-polarised, light settings) on 16 vCPUs (AMD EPYC), summing to 8.5 min.", "r²SCAN relaxation, 5 runs (spin-polarised): from 16 s (7 atoms, 525 k-points, 6 steps) to 67 s (14 atoms, 216 k-points, 11 steps) on 16 vCPUs (AMD EPYC), summing to 2.7 min.", "r²SCAN single point with band energies (7 atoms, 1,120 k-points, bands at 732 k-points, spin-polarised): 41 s on 16 vCPUs (AMD EPYC).", "Together these used 3.2 vCPU-hours."]}}